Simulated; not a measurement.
{"formula": "MnAl2Te4", "space_group": "P-42m", "property": "effective masses", "method": {"name": "r²SCAN+rVV10 without spin–orbit coupling or phonons, as the bare bands' conductivity masses, averaged over each edge's carriers at 300 K", "program": "The DFT code and BoltzTraP2 26.3.1", "known_error": "We have no test on magnets, whose masses depend strongly on the functional."}, "notes": ["A carrier's mass is the harmonic mean over directions.", "The distance to the next band is the least at one k-point, among the states within 0.1 eV of the edge.", "Spin–orbit coupling on its heavy atoms can change the masses markedly.", "The moments are held in their order, which a real crystal may have lost at 300 K. Another order, even of nearly the same energy, can halve or double a heavy mass.", "The remaining notes are on the crystal's structure and ground state.", "Without a U, the gap in r²SCAN+rVV10 of a compound with moments on an open d shell can be several times too narrow.", "r²SCAN+rVV10 can choose the wrong magnetic order, or give one to a crystal that really has none."], "caution": "The crystal's structure or ground state is in some doubt; see the notes after the results.", "structure": {"cell": {"a": 5.929, "c": 6.23}, "sites": [["Mn", "1a", 0, 0, 0], ["Al", "2f", 0.5, 0, 0.5], ["Te", "4n", 0.2685, 0.2685, 0.2437]], "relaxed_in": "r²SCAN+rVV10", "starting_structure": "a calculated one from the Alexandria database"}, "values": {"electron_mass_mₑ": 0.67, "electron_masses_by_direction_mₑ": {"in the ab plane": 0.88, "along c": 0.46}, "electron_density_of_states_mass_mₑ": 0.66, "effective_density_of_conduction_states_at_300_K_per_cm3": 1.4e+19, "distance_to_the_next_conduction_band_of_its_spin_eV": 0.17, "hole_mass_mₑ": 0.64, "hole_masses_by_direction_mₑ": {"in the ab plane": 0.5, "along c": 1.4}, "hole_density_of_states_mass_mₑ": 1.9, "effective_density_of_valence_states_at_300_K_per_cm3": 6.4e+19, "distance_to_the_next_valence_band_of_its_spin_eV": 0.0}, "ground_state": {"method": "r²SCAN+rVV10", "program": "dft", "energy_above_hull_meV_per_atom": 10, "magnetic_order": "antiferromagnetic"}, "notes_on_the_results": {"notes": ["The magnetic cell is twice as large as the crystal's primitive cell. That folds the bands, so the next band can be the same one, brought from another wavevector.", "The remaining notes are on the crystal's structure and ground state.", "The crystal lies 10 meV per atom above another structure of this formula, one built by analogy with a form of MnIn₂Te₄, in space group I-4."]}, "run_times": {"this_property": ["r²SCAN+rVV10 single point with band energies, 6 runs (14 atoms, 96 k-points, spin-polarised): from 16 s (bands at 24 k-points) to 95 s (bands at 320 k-points) on 16 vCPUs (AMD EPYC), summing to 5.9 min.", "BoltzTraP2, band interpolation and Boltzmann transport (14 atoms, 10 bands, 604 irreducible k-points): 28 s on 4 vCPUs (AMD EPYC).", "Together these used 96 vCPU-minutes."]}}